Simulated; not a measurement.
{"fragment": "ScBr3", "formula": "ScBr3", "covered_by": "CH3CH(CH2)CH3*, 4 in the cell, or 3.4 a nm²", "abbreviations": {"CH3CH(CH2)CH3": "isobutyl, C4H9"}, "face": "Al₃Sc(111)", "about": "Part of a network of reactions for the thermal atomic layer deposition of Al3Sc on itself. The slab was cut from the crystal at rev-vdW-DF2's lattice (a = 4.094 Å), and is 7.3 Å thick, with its lowest 50% of atoms held and Al and Sc outermost. In rev-vdW-DF2 it had the lowest surface energy of 9 endings of 5 low-index faces that aren't polar, each in its smallest cell, at chemical potentials midway between those of the film's equilibria with its two neighbouring solids. In rev-vdW-DF2's tests of this slab with Cl, CO and an adatom, a finer k-mesh than the energies' moved an energy of adsorption by up to 0.03 eV (2.3%), a wider cell (where the site was the same) by 0.04 eV (2.8%), and more held layers by 0.11 eV (7.6%), where the percentages are of those energies' mean size.", "method": "Plane-wave PAW DFT in our DFT code. rev-vdW-DF2 made the structures and vibrations, from starts that learned potentials proposed, and r²SCAN+rVV10, optB88-vdW and RPBE are single points on those structures. optB88-vdW is close kin to rev-vdW-DF2, so their agreement shows little. RPBE has no dispersion, so it binds large fragments too weakly, to the slab and to each other. A star marks what is adsorbed. Energies are electronic, with no zero-point energy unless they say so. PET-MAD ran with D3 dispersion. The slab is Al48Sc16, with its lowest 32 atoms held, in a cell of 1.16 nm² by 27.5 Å, with a dipole correction. Its k-mesh is 2×2 shifted for structures and 3×3 shifted for energies, which are extrapolated from a Gaussian smearing of 0.2 eV. Each energy had a search for lower electronic states. rev-vdW-DF2's also tested for a magnet, and the other methods have spin only where it found one. In a bond or a structure the slab's atoms are marked (s) and the layer's (l), and z is from the slab's highest atom under the layer alone. Atoms count as bonded within 1.22 times the sum of their covalent radii plus 0.1 Å, and hollows of different stacking aren't told apart. Wavenumbers are with the slab held still, so by the reduced mass the stretch of a bond to one of its atoms is too low, by up to about half where that atom is much the lighter. The layer is held still too, so the stretch of a heavy atom's bond to one of its light atoms can be several times too low. The layer's copies are spectators, and whatever the equation names is added to them. Every structure has that same count, which stay whole on the slab but are arranged anew, and its energy is taken against the layer alone, as its own search arranged it, which needn't be the lowest way. What is added can squeeze the spectators into the rest of a small cell, which can cost more than on a wide face at this coverage. Only a metal atom that is added, bare or in a complex, may bond to spectators, and not if one of its ligands is their like. Any other bond to one counts as another species, and so as another step. Whether such a layer would form, or last at a process's temperature, isn't tested here.", "the_layer_alone_in_rev-vdW-DF2": {"copies_by_their_bonds": {"C to 1 Al and 1 Sc; H to 1 Sc": 4}}, "known_errors": ["Against 9 binding energies of H, O and small molecules on Ru, Rh and Ir, derived from measurements, the mean absolute error was 0.33 eV (29% of the mean size) in rev-vdW-DF2, 0.49 (43%) in r²SCAN+rVV10, 0.33 (29%) in optB88-vdW and 0.29 (25%) in RPBE. In rev-vdW-DF2, all of them were too strong. RPBE's error is mostly that of NH₃ and two alkanes, which it binds too weakly or not at all. In rev-vdW-DF2, 7 differences between them of over 0.2 eV (0.61 on average) were 25% off, and 100% had the right sign. So rev-vdW-DF2 missed our pass mark (0.2 eV and 25%, with differences under 50% off and 85% right in sign). Trends between faces are barely tested. No measured case had a halogen, a precursor or a large ligand, or was on Mo or a compound.", "In all 26 whole reactions that were checked against tabulated enthalpies (of metal halides, carbonyls and RuO₄), all four methods put the way from the gaseous precursor to the film too far uphill, by a mean 1.6 to 1.9 eV a molecule (47% to 57% of the mean size). Their spread doesn't show this error, and how it's shared among the steps is unknown.", "That check is of clean faces. Among spectators only two values were checked, water's binding among O on Ru and CO's barrier to burning among O on Rh (with 0.44 of a layer, against the measured 0.5), and the mean absolute error was 0.18 eV (20% of the mean size) in rev-vdW-DF2, 0.33 (37%) in r²SCAN+rVV10, 0.18 (21%) in optB88-vdW and 0.27 (30%) in RPBE. These are too few for a pass.", "A lower arrangement may exist. A fragment that is no step's reactant has seldom had such a start.", "Of 161 random states and tops on covered faces, a search twice as long from another seed found one lower by over 0.1 eV for 29 (18%), by 1.12 eV at most, and only a higher one for 25. It found one for 1 of the 2 that had none.", "In 14 random cases with no spin in the narrower cells, VASP's r²SCAN+rVV10 gave the saddles' heights over their two ends within 0.008 eV of this program's on average (1.0% of their mean size), and 0.04 eV at worst."], "search": "The learned potential PET-MAD relaxed 56 starts, and then 32 changes to the lowest. The starts brought the free molecule down onto the layer or into a hole in it, or took its poses from the clean face, so a lower form may lie behind a barrier. Another learned potential relaxed the lowest again. DFT relaxed 6 of the proposed structures.", "reaction": "ScBr3(g) → ScBr3*", "its_energy_eV": {"covered": {"rev-vdW-DF2": -1.41, "r²SCAN+rVV10": -1.65, "optB88-vdW": -1.57, "RPBE": 1.0, "range": "2.65 eV, 188% of their mean size (0.24 eV without RPBE)", "signs": "differ, but only by RPBE's"}, "clean": {"rev-vdW-DF2": -3.21, "r²SCAN+rVV10": -3.36, "optB88-vdW": -3.29, "RPBE": -1.97}}, "rise_from_the_clean_face_eV": {"rev-vdW-DF2": 1.8, "r²SCAN+rVV10": 1.71, "optB88-vdW": 1.72, "RPBE": 2.97, "range": "1.26 eV, 61% of their mean size (0.09 eV without RPBE)", "signs": "agree"}, "in_rev-vdW-DF2": {"bonded": "Sc to 3 Al; Br to 1 Sc (×2)", "bonded_on_the_clean_face": "Sc to 3 Al; Br to 1 Sc (×3)", "bonds_to_the_slab_Å": {"Sc1–Al(s)": [2.85, 2.92, 2.94], "Br2–Sc(s)": [2.75], "Br4–Sc(s)": [2.73]}, "own_bonds_Å": {"Sc1–Br2": 2.62, "Sc1–Br3": 2.48, "Sc1–Br4": 2.63}, "bader_charge_e": -0.41, "bader_charges_e": {"Sc1": 1.54, "Br2": -0.66, "Br3": -0.63, "Br4": -0.66}, "work_function_eV": {"the_layer_alone": 3.69, "with_it": 4.35}, "wavenumbers_cm-1": "38 62 74 76 83 84 108 114 130 216 239 312", "to_the_nearest_spectators_Å": ["Br2–H(l) 2.60", "Br4–H(l) 2.71", "Br3–H(l) 2.76"], "structure_Å": "Sc1 0.00 0.00 2.00; Br2 0.28 -2.55 2.52; Br3 1.29 1.00 3.86; Br4 -2.39 1.02 2.43; Al(s) 0.20 1.83 -0.29; Al(s) 1.66 -0.62 -0.31; Al(s) -1.22 -0.72 -0.47; Sc(s) 0.17 -3.14 -0.17; Sc(s) -2.66 1.72 -0.19; H(l) -2.03 -3.66 2.96; H(l) -2.56 3.72 2.54; H(l) 3.08 3.06 4.31"}, "run_times": ["a search for a fragment's layers with the learned potential PET-MAD (168 atoms): 5,638 s on 16 vCPUs (Intel Xeon).", "anneals by molecular dynamics, and relaxations with a learned potential, and not DFT (116 atoms): 102 s on one shared H100.", "relaxations with a learned potential, and not DFT, 2 runs (116 to 120 atoms): 1 to 2 s each on one shared H100.", "rev-vdW-DF2 relaxation of a slab in our DFT code, 11 runs (116 to 120 atoms): 94 to 279 s each on 16 vCPUs (AMD EPYC, Intel Xeon).", "rev-vdW-DF2 single point on a slab in our DFT code, with a search for lower electronic states, 6 runs (116 to 120 atoms): 14 to 264 s each on 16 vCPUs (AMD EPYC, Intel Xeon).", "a search for a fragment's poses with the learned potential PET-MAD (68 atoms): 714 s on 16 vCPUs (AMD EPYC).", "a search for a fragment's poses among spectators with the learned potential PET-MAD (120 atoms): 1,260 s on 16 vCPUs (AMD EPYC).", "r²SCAN+rVV10 single point on a slab in our DFT code, with a search for lower electronic states, 4 runs (116 to 120 atoms): 71 to 282 s each on 16 vCPUs (AMD EPYC, Intel Xeon).", "optB88-vdW single point on a slab in our DFT code, with a search for lower electronic states, 4 runs (116 to 120 atoms): 32 to 120 s each on 16 vCPUs (AMD EPYC, Intel Xeon).", "RPBE single point on a slab in our DFT code, with a search for lower electronic states, 4 runs (116 to 120 atoms): 25 to 54 s each on 16 vCPUs (AMD EPYC, Intel Xeon).", "rev-vdW-DF2 force constants of an adsorbate by finite differences in our DFT code (120 atoms): 212 s on 16 vCPUs (AMD EPYC).", "rev-vdW-DF2 relaxation with a molecule's height held in our DFT code, with the learned potential PET-MAD choosing the steps, 2 runs (120 atoms): 120 to 180 s each on 16 vCPUs (AMD EPYC)."]}